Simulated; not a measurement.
{"formula": "Cu2GaBS4", "space_group": "I-4", "property": "Seebeck coefficient against doping and temperature", "of": {"carriers": "electrons"}, "method": {"name": "Boltzmann equation at a constant relaxation time, on r²SCAN's bands with spin–orbit coupling", "program": "The DFT code and BoltzTraP2 26.3.1"}, "notes": ["BoltzTraP2 interpolated the bands from 347 k-points that symmetry leaves distinct, and misses further points near the edges by about 1 meV.", "Each mass is that of one parabolic band with as many electrons and the same conductivity or Seebeck coefficient.", "The values without an axis are for grains of all orientations side by side.", "While one sign of carrier conducts, the coefficient depends on how the relaxation time changes with energy, and not on its length. The second set of values has scattering in proportion to the density of states, which in doped crystals missed measurements by more, nearly always falling short, and sometimes had the wrong sign.", "Doping only moves the Fermi level in the static crystal's bands, which is crude at 10²¹ per cm³. Phonon drag and polarons are left out, and whether the crystal can be so doped or so heated isn't calculated.", "The remaining notes are on the crystal's structure and ground state.", "r²SCAN puts Cu's and Ag's filled d levels too high, so such a compound's gap is typically 0.6 to 1.1 eV too narrow, and can close."], "caution": "Some of these results are doubtful; see the notes after them.", "values": {"net_doping_per_cm3": [1e+18, 1e+19, 1e+20, 1e+21], "seebeck_coefficient_microvolt_per_K": {"300 K": [-499, -305, -139, -56], "600 K": [-622, -425, -240, -105], "900 K": [-700, -502, -310, -147]}, "seebeck_coefficient_with_scattering_by_density_of_states_microvolt_per_K": {"300 K": [-416, -228, -77, -2], "600 K": [-526, -330, -146, -15], "900 K": [-596, -399, -206, -47]}, "seebeck_coefficient_by_axis_microvolt_per_K": {"a": {"300 K": [-492, -299, -136, -53], "600 K": [-617, -420, -236, -104], "900 K": [-698, -500, -308, -148]}, "c": {"300 K": [-519, -322, -146, -62], "600 K": [-633, -436, -248, -107], "900 K": [-705, -508, -314, -145]}}, "conductivity_over_relaxation_time_1e18_per_ohm_m_s": {"300 K": [0.064, 0.64, 6.0, 42], "600 K": [0.053, 0.53, 5.0, 36], "900 K": [0.04, 0.4, 3.9, 30]}, "conductivity_over_relaxation_time_by_axis_1e18_per_ohm_m_s": {"a": {"300 K": [0.07, 0.69, 6.2, 41], "600 K": [0.055, 0.55, 5.1, 36], "900 K": [0.041, 0.41, 4.0, 30]}, "c": {"300 K": [0.052, 0.53, 5.4, 42], "600 K": [0.048, 0.48, 4.7, 36], "900 K": [0.038, 0.38, 3.7, 30]}}, "fermi_level_above_the_conduction_band_bottom_eV": {"300 K": [-0.08, -0.02, 0.07, 0.23], "600 K": [-0.23, -0.11, 0.02, 0.2], "900 K": [-0.42, -0.24, -0.06, 0.16]}, "conductivity_mass_in_electron_masses": {"300 K": [0.44, 0.44, 0.47, 0.68], "600 K": [0.53, 0.54, 0.56, 0.78], "900 K": [0.7, 0.7, 0.73, 0.93]}, "seebeck_mass_in_electron_masses": {"300 K": [1.0, 1.1, 1.2, 1.9], "600 K": [1.4, 1.4, 1.4, 1.9], "900 K": [1.7, 1.7, 1.7, 2.0]}, "highest_power_factor_over_relaxation_time_1e10_W_per_m_K2_s": {"300 K": 14, "600 K": 41, "900 K": 65}, "doping_at_that_power_factor_per_cm3": {"300 K": 6e+20, "600 K": 7e+20, "900 K": 9e+20}, "seebeck_coefficient_at_that_power_factor_microvolt_per_K": {"300 K": -71, "600 K": -125, "900 K": -152}, "with_a_coefficient_of_at_least_100_microvolt_per_K": {"highest_power_factor_over_relaxation_time_1e10_W_per_m_K2_s": {"300 K": 12}, "doping_at_that_power_factor_per_cm3": {"300 K": 2e+20}, "seebeck_coefficient_at_that_power_factor_microvolt_per_K": {"300 K": -101}}, "gap_of_these_bands_eV": 2.19}, "structure": {"cell": {"a": 5.138, "c": 9.851}, "sites": [["Cu", "2a", 0, 0, 0], ["Cu", "2c", 0, 0.5, 0.25], ["Ga", "2b", 0, 0, 0.5], ["B", "2d", 0, 0.5, 0.75], ["S", "8g", 0.2185, 0.2778, 0.8627]], "relaxed_in": "r²SCAN", "starting_structure": "a calculated one from the Open Quantum Materials Database"}, "ground_state": {"method": "r²SCAN", "program": "dft", "energy_above_hull_meV_per_atom": 9, "magnetic_order": "none"}, "notes_on_the_results": {"notes": ["The bands have a gap of 2.19 eV, against a gap of 2.20 eV without spin–orbit coupling.", "Within 0.3 eV of their bottom, the conduction bands have minima at Γ (one valley), at the zone-boundary point k = (0.5, 0.5, 0) (2 valleys, 0.01 eV higher), at Γ (one valley, 0.04 eV higher) and at a point near k = (0.15, 0.1, 0.99) (4 valleys, 0.15 eV higher). Here k is in the reciprocal axes of the conventional cell. Valleys with a barrier of under 15 meV between them count as one.", "The highest power factor is sought among the dopings of 10¹⁷ to 10²¹ per cm³ that give the coefficient the carriers' own sign, and leave the Fermi level within 0.5 eV of the gap. At 300 K its coefficient is under 100 μV/K in size, so the carriers' own conduction of heat would leave a poor thermoelectric."], "on_the_method": {"known_error": "In our only tests with gaps over 1 eV in r²SCAN, on three oxides and TiCoSb, whose gaps reach 2.2 eV, it fell short of all 14 measured coefficients, typically by a third."}}, "run_times": {"this_property": ["r²SCAN+SOC single point with band energies, 3 runs (8 atoms, 75 k-points): from 14 s (bands at 48 k-points) to 29 s (bands at 164 k-points) on 16 vCPUs (AMD EPYC), summing to 64 s.", "BoltzTraP2, band interpolation and Boltzmann transport (8 atoms, 20 bands, 347 irreducible k-points): 11 s on 4 vCPUs (AMD EPYC).", "BoltzTraP2, band interpolation and search for valleys (8 atoms, 20 bands, 347 irreducible k-points): 5 s on 4 vCPUs (AMD EPYC).", "Together these used 18 vCPU-minutes."]}}